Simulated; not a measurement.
{"formula": "Cu6NbVTe8", "space_group": "P-42m", "property": "point defect", "of": {"defect": "Cu on Nb's site"}, "method": {"name": "HSE06 supercell at one k-point, with the atoms held where r²SCAN+rVV10 left them after a search in PBEsol, and corrected for its size", "program": "VASP 6.6.1, with our DFT code for the band gap and the permittivities, and pydefect 0.10.1 for the correction"}, "notes": ["Charges from +2 to −4 were calculated, in a supercell of 64 atoms whose images lie 11.8 Å apart. There, at one mean-value k-point, away from Γ, VASP relaxed 24 defect structures with PBEsol, and then, with r²SCAN+rVV10, the best at each charge that the defect held. A relaxation stops, often at its first step in the second functional, once it is predicted to gain under 4 meV more in the first or 8 meV in the second, and that gain is counted. One that runs out of steps may have up to 50 meV left. The size correction (after Kumagai and Oba) uses a static permittivity of 10.5 to 10.6 by axis.", "Each charge's spin was chosen at a k-point that splits degenerate levels, and in PBEsol unless another came close there, so a higher one may be the true one. Only the nearest neighbours are listed, so longer bonds may be left out.", "The remaining notes are on the crystal's structure and ground state.", "r²SCAN+rVV10 puts Cu's and Ag's filled d levels too high, so such a compound's gap is typically 0.6 to 1.1 eV too narrow, and can close."], "caution": "Some of these results are doubtful; see the notes after them.", "structure": {"cell": {"a": 5.877, "c": 11.739}, "sites": [["Cu", "2e", 0.5, 0, 0], ["Cu", "2f", 0.5, 0, 0.5], ["Cu", "2g", 0, 0, 0.2506], ["Nb", "1a", 0, 0, 0], ["V", "1c", 0, 0, 0.5], ["Te", "4n", 0.252, 0.252, 0.3745], ["Te", "4n", 0.2606, 0.2606, 0.8691]], "relaxed_in": "r²SCAN+rVV10", "starting_structure": "a guess, made by putting other elements into another crystal's structure, and relaxing or resizing it with learned potentials"}, "values": {"host_band_gap_eV": 1.35, "stable_charges": null, "transition_levels": [{"charges": "0/-1", "above_valence_band_eV": null, "below_conduction_band_eV": null}, {"charges": "-1/-2", "above_valence_band_eV": null, "below_conduction_band_eV": null}, {"charges": "-2/-3", "above_valence_band_eV": null, "below_conduction_band_eV": null}]}, "ground_state": {"method": "r²SCAN+rVV10", "program": "our DFT code", "energy_above_hull_meV_per_atom": 0, "magnetic_order": "none"}, "notes_on_the_results": {"notes": ["VASP then ran HSE06 on six of the defect's structures and on the perfect cell, with the atoms held. Those are the states that were stable in r²SCAN or might become so, with any other spin that lay lowest in PBEsol but that neither of the two could hold, and the hybrid hasn't tested any other charge. The valence-band top is the perfect cell's highest level, moved by r²SCAN's step from its k-point to the true top, and the gap of 1.4 eV is HSE06's by our DFT code. These values leave out spin–orbit coupling, which narrows the ground state's gap by 0.08 eV.", "As the Fermi level rises through the gap, the defect's charge seems to go from 0 to −1, then −2, then −3. (0/−1) isn't settled, and came out 0.32 eV above the valence-band top and 1.03 eV below the conduction-band bottom. (−1/−2) isn't settled, and came out 0.87 eV above the valence-band top and 0.48 eV below the conduction-band bottom. (−2/−3) isn't settled, and came out 1.25 eV above the valence-band top and 0.10 eV below the conduction-band bottom. No positive state was found to be stable in the gap (though the crossing (+1/0) lies only 0.08 eV inside the valence band).", "Counting from the valence-band top, the study from r²SCAN+rVV10's energies, in the same gap, has (0/−1) at 0.58 eV; (−1/−2) at 1.01 eV. Not all of that study's levels are settled.", "At a charge of −3, with one unpaired electron and 61% of the atoms' spin on four V, it has 6 Cu at 2.62 to 3.19 Å and 4 Te at 2.67 to 2.71 Å, where Nb had 4 Te at 2.66 Å and 6 Cu at 2.94 Å. At a charge of −2, with two unpaired electrons and 47% of the atoms' spin on three V, it has 4 Te at 2.59 to 2.67 Å and 6 Cu at 2.68 to 3.14 Å, where Nb had 4 Te at 2.66 Å and 6 Cu at 2.94 Å, and lies 0.3 Å off the site. At a charge of −1, with three unpaired electrons and 38% of the atoms' spin on two V, it has 4 Te at 2.62 Å and 6 Cu at 2.89 to 2.94 Å, where Nb had 4 Te at 2.66 Å and 6 Cu at 2.94 Å. At a charge of 0, with two unpaired electrons and 43% of the atoms' spin on two V, it has 4 Te at 2.56 to 2.61 Å and 5 Cu at 2.71 to 2.98 Å, where Nb had 4 Te at 2.66 Å and 6 Cu at 2.94 Å (of which 1 Cu is now 3.26 Å away).", "Where Cu has a partly filled d or f shell, its levels are less sure, since its structures and spins come from semilocal functionals, and a hybrid too can misplace such a shell. At a charge of −2 and −3 the host's own atoms have taken moments in the hybrid, which the runs without spin lack. That can make it far too stable, so these levels and energies can't be trusted. That near the conduction-band bottom, and at so high a charge, (−2/−3) may not lie in the gap at all, given the error of the correction for the cell's size.", "In r²SCAN another spin lay about as low at a charge of 0, −1 and −2. The hybrid may not have been run with that spin, so such a charge may be more stable than it seems here."], "on_the_method": {"known_error": "This sort of defect wasn't checked systematically, but donors' levels deeper than 0.1 eV were 0.3 eV from measured ones on average, and anion vacancies' 0.5 eV."}}, "run_times": {"this_property": ["Our DFT code, r²SCAN single point, 2 runs (16 atoms): 22 s (32 k-points) and 39 s (100 k-points) on 4 vCPUs (AMD EPYC).", "Our DFT code, r²SCAN single point with band energies (16 atoms, 64 k-points, bands at 59 k-points): 23 s on 16 vCPUs (AMD EPYC).", "Our DFT code, r²SCAN single point with band energies, 2 runs (16 atoms): 32 s (64 k-points, bands at 13 k-points) and 33 s (75 k-points, bands at 4 k-points) on 4 vCPUs (AMD EPYC).", "Our DFT code, HSE06 single point with band energies (16 atoms, 75 k-points, bands at 5 k-points): 3.9 min on 32 vCPUs (AMD EPYC).", "Our DFT code, r²SCAN DFPT Γ-point phonons, permittivity and Born charges with their ground state (16 atoms, 64 k-points, further k-points of its own for the field's response): 2.1 min on 16 vCPUs (AMD EPYC).", "pydefect, finite-size charge corrections, 33 runs: 2 to 3 s each on 4 vCPUs, summing to 69 s.", "Its runs, timed or not, include those on the perfect crystal, and the semilocal search for the defect's structures."]}}